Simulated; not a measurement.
{"formula": "TaH6C2O2Br3", "space_group": "P-1", "property": "relaxed structure and formation energy", "method": {"name": "r²SCAN+rVV10", "program": "dft", "known_error": "On molecular and organic crystals with hydrogen in our tests, none with a Hubbard U, it put 14 formation energies 0.1 eV per atom below their measured enthalpies, and made volumes 5% too small, on average. Its competing phases and elements may have used any of our builds. Put on one zero, their energies agreed within 0.13 meV per atom in nine of ten, but about one magnetic run in fifty ended in another state."}, "notes": ["The values with spin–orbit coupling rest on a further run, with no atom moved. All the others leave it out.", "The hull is built from a list of measured and predicted phases of these elements, in the same method. Most of those were relaxed by a learned potential and then loosely by DFT, which in a few left the potential's cell as it was.", "In our tests the cohesive energies of 22 transition metals missed by 0.4 eV per atom on average, and a compound carries its elements' errors in proportion.", "The formation energy leaves out zero-point energy, which matters with so much hydrogen.", "The cohesive energy is relative to free atoms, and not to free molecules.", "An organic compound can lie far above the hull and still keep, since its bonds change only over high barriers.", "A label such as H1 counts that element's sites, in the structure's order.", "Our list of phases has no other structure of this formula, so none was compared.", "In a crystal of molecules, the gap in r²SCAN+rVV10 was typically 35 to 45% narrower than by G₀W₀ in our tests."], "structure": {"cell": {"a": 6.41, "b": 7.229, "c": 9.241, "alpha": 76.2, "beta": 81.09, "gamma": 78.13}, "sites": [["Ta", "2i", 0.0146, 0.0634, 0.3061], ["H", "2i", 0.1549, 0.4898, 0.0791], ["H", "2i", 0.2182, 0.3526, 0.446], ["H", "2i", 0.3261, 0.3351, 0.9667], ["H", "2i", 0.4251, 0.1761, 0.378], ["H", "2i", 0.3791, 0.1774, 0.5731], ["H", "2i", 0.4178, 0.3761, 0.1278], ["C", "2i", 0.2785, 0.3603, 0.08], ["C", "2i", 0.3043, 0.2038, 0.4706], ["O", "2i", 0.152, 0.0739, 0.4904], ["O", "2i", 0.1935, 0.2002, 0.169], ["Br", "2i", 0.2448, 0.9913, 0.8482], ["Br", "2i", 0.2198, 0.6116, 0.6755], ["Br", "2i", 0.2458, 0.7472, 0.2814]], "relaxed_in": "r²SCAN+rVV10", "before_relaxation": {"source": "a measured one from the Crystallography Open Database", "space_group": "P-1", "cell": {"a": 6.51, "b": 7.174, "c": 9.206, "alpha": 75.97, "beta": 80.17, "gamma": 76.56}, "sites": [["Ta", "2i", 0.0141, 0.0661, 0.307], ["H", "2i", 0.1821, 0.4812, 0.0741], ["H", "2i", 0.1884, 0.3479, 0.4799], ["H", "2i", 0.2945, 0.3306, 0.9678], ["H", "2i", 0.3661, 0.2277, 0.3757], ["H", "2i", 0.3689, 0.1764, 0.5546], ["H", "2i", 0.4124, 0.349, 0.101], ["C", "2i", 0.274, 0.353, 0.071], ["C", "2i", 0.278, 0.219, 0.474], ["O", "2i", 0.146, 0.081, 0.489], ["O", "2i", 0.179, 0.205, 0.17], ["Br", "2i", 0.2313, 0.9937, 0.8428], ["Br", "2i", 0.2379, 0.6227, 0.6702], ["Br", "2i", 0.2541, 0.7552, 0.2787]]}}, "values": {"formation_energy_eV_per_atom": -0.813, "energy_above_hull_meV_per_atom": 109, "cohesive_energy_eV_per_atom": 4.24, "band_gap_eV": 2.82, "gap_is_direct": false, "least_direct_gap_eV": 2.87, "density_g_per_cm3": 3.96, "volume_Å3_per_atom": 14.44, "magnetic_order": "none", "formation_energy_with_spin_orbit_eV_per_atom": -0.812, "band_gap_with_spin_orbit_eV": 2.76, "least_direct_gap_with_spin_orbit_eV": 2.82, "dimensions_of_bonding": 0, "is_polar": false, "nearest_neighbours_Å": {"H–C": 1.09, "C–O": 1.41, "Ta–O": 1.82, "Ta–Br": 2.49}, "neighbours": {"Ta": "3 O (1 at 1.82, 1 at 2.06 and 1 at 2.14 Å) and 3 Br (1 at 2.49, 1 at 2.50 and 1 at 2.54 Å) [TaO₃Br₃ octahedron, uneven bonds, angles 69 to 104°]", "H1, H2, H3, H4, H5 and H6": "1 C at 1.09 Å", "C1 and C2": "3 H at 1.09 Å and 1 O at 1.41 to 1.45 Å", "O1": "1 C at 1.45 Å and 2 Ta at 2.06 and 2.14 Å", "O2": "1 C at 1.41 Å and 1 Ta at 1.82 Å (C–O–Ta 159°)", "Br1, Br2 and Br3": "1 Ta at 2.49 to 2.54 Å"}, "shortest_distances_of_other_pairs_Å": {"Ta–Ta": 3.47}, "lowest_mixture_of_other_formulas": [{"formula": "CH4", "space_group": "I-43m", "share_of_atoms": 0.357, "formation_energy_eV_per_atom": -0.258, "structure_is_from": "the Materials Project"}, {"formula": "(H3O)Br", "space_group": "R3m", "share_of_atoms": 0.238, "formation_energy_eV_per_atom": -0.827, "structure_is_from": "the Materials Project"}, {"formula": "TaOBr3", "space_group": "P4_2/mnm", "share_of_atoms": 0.238, "formation_energy_eV_per_atom": -1.65, "structure_is_by_analogy": true}, {"formula": "TaO2Br", "space_group": "Cmcm", "share_of_atoms": 0.095, "formation_energy_eV_per_atom": -2.529, "structure_is_from": "OQMD"}, {"formula": "C", "share_of_atoms": 0.071}], "energy_above_that_mixture_meV_per_atom": 109}, "measured": ["Measured at 100 K: a = 6.510 Å, b = 7.174 Å, c = 9.206 Å, α = 75.97°, β = 80.17° and γ = 76.56° (Marchetti et al., Dalton Transactions, 2009; COD 7002337). The relaxed volume is 0.4% larger. In the measured cell, the relaxed fractional coordinates put every atom but H within 0.19 Å of its measured place, and every H within 0.47 Å. A measured place of H is often rough, above all where it was found with X-rays, which hardly see H and put it too near the atom that it is bonded to.", "Measured: volume 14.38 Å³/atom (100 K, diffraction)."], "notes_on_the_results": {"notes": ["DFT reaches this structure both by itself and after a learned potential has taken the relaxation's first steps. No distortion of lower symmetry was looked for, except any that an order of spins or orbitals brings, so the crystal may be unstable against one.", "Through its 3 O and 3 Br, Ta shares an edge with 1 Ta. That count leaves out C.", "The strongest bonds, judged by their lengths, form separate Ta₂H₁₂C₄O₄Br₆ groups, and the shortest contact between those is H–H at 2.57 Å. Between atoms other than H it is C–C at 3.45 Å.", "The formation energy is relative to bcc Ta, H₂ molecules, graphite, O₂ molecules and solid Br₂.", "No moments survive from a start with parallel spins.", "The band gap is indirect, from the zone-boundary point k = (0, 0, 0.5) to a point near k = (0.38, 0.23, 0.13). The least direct gap lies at a point near k = (0.03, 0.02, −0.4). Here k is in the reciprocal axes of the conventional cell."]}, "run_times": {"relaxation_and_ground_state": ["The learned potential PET-MAD, first guess at the structure, which DFT may not use (28 atoms): 22 s on 4 vCPUs (AMD EPYC).", "r²SCAN+rVV10 single point, 3 runs (28 atoms): from 4 s (18 k-points) to 11 s (24 k-points, spin-polarised) on 16 vCPUs (AMD EPYC), summing to 20 s.", "r²SCAN+rVV10 relaxation, 4 runs (28 atoms): from 9 s (32 k-points, 2 steps) to 22 s (24 k-points, 11 steps) on 16 vCPUs (AMD EPYC), summing to 52 s.", "r²SCAN+rVV10 single point with band energies, 3 runs (28 atoms, 32 k-points): from 5 s (bands at 15 k-points) to 15 s (bands at 114 k-points) on 16 vCPUs (AMD EPYC), summing to 30 s.", "r²SCAN+rVV10+SOC single point with band energies (28 atoms, 18 k-points, bands at 15 k-points): 13 s on 16 vCPUs (AMD EPYC).", "Together these used 32 vCPU-minutes."]}}